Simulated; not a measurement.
{"formula": "Cs2ReF7", "space_group": "C2/c", "property": "electric field gradients and quadrupole couplings", "method": {"name": "r²SCAN", "program": "dft", "known_error": "In our tests on 74 crystals, none a known magnet or with a U, 83 quadrupole couplings lay typically 10% from the measured ones, but small ones can be far off, and in four salts with nearly degenerate d orbitals Fe's Mössbauer splittings were mostly 1.6 to 3 times too large."}, "notes": ["The gradients are for atoms at rest. Vzz is the tensor's principal value of largest size. A coupling is the size of eQVzz/h, for the isotope's tabulated quadrupole moment Q (Stone, IAEA, INDC(NDS)-0833, 2021). A site's number counts its element's sites in the structure's order. The gradients are calculated with harder PAW data than usual, which can change the gradients at elements other than Re by about a tenth.", "Spin–orbit coupling is left out, which can move the gradients at and beside Re. In our tests it moved some heavy elements' by next to nothing, and Bi's in Bi₂Se₃ by over half.", "The gradients are those of the magnetic state, whose order, uneven filling of the orbitals or slight distortion can give a site a gradient or an asymmetry that the structure's symmetry forbids. Where it makes a site's atoms differ, the largest is given. An NQR line leaves out the hyperfine field of that order, which would split it.", "The remaining notes are on the crystal's structure and ground state.", "With spin–orbit coupling a gap in r²SCAN is usually too narrow, so it needn't be nearer the real one than the gap without.", "The magnetic orders were compared without spin–orbit coupling, which is strong on Re, and can change which is lowest.", "r²SCAN can choose the wrong magnetic order, or give one to a crystal that really has none."], "caution": "The crystal's structure or ground state is in some doubt; see the notes after the results.", "values": {"sites": {"Cs": {"Vzz_1e21_V_per_m2": 7.33, "asymmetry": 0.49, "isotope": "133Cs", "quadrupole_coupling_size_MHz": 0.608, "highest_NQR_line_MHz": 0.127}, "Re": {"Vzz_1e21_V_per_m2": -21.7, "asymmetry": 0.35, "Vzz_axis": "towards a neighbouring F", "isotope": "187Re", "quadrupole_coupling_size_MHz": 1020, "highest_NQR_line_MHz": 299}, "F1": {"Vzz_1e21_V_per_m2": 14.7, "asymmetry": 0.31}, "F2": {"Vzz_1e21_V_per_m2": 15.0, "asymmetry": 0.28}, "F3": {"Vzz_1e21_V_per_m2": 15.2, "asymmetry": 0.26}, "F4": {"Vzz_1e21_V_per_m2": 11.9, "asymmetry": 0.11}}}, "structure": {"cell": {"a": 15.267, "b": 6.479, "c": 10.421, "beta": 134.1}, "sites": [["Cs", "8f", 0.1686, 0.0463, 0.254], ["Re", "4e", 0, 0.529, 0.25], ["F", "4e", 0, 0.8299, 0.25], ["F", "8f", 0.0707, 0.2838, 0.4042], ["F", "8f", 0.0762, 0.3801, 0.9854], ["F", "8f", 0.1577, 0.4629, 0.8233]], "relaxed_in": "r²SCAN", "starting_structure": "a calculated one from the Alexandria database"}, "ground_state": {"method": "r²SCAN", "program": "dft", "energy_above_hull_meV_per_atom": 10, "magnetic_order": "ferromagnetic", "kind_of_order_is_decided_in_this_method": false}, "notes_on_the_results": {"notes": ["By Löwdin's projections, Re's d orbitals hold 4.42 electrons, and dxy + dx²−y² − (dxz + dyz)/2 − dz² is −0.51, with z along the axis of Vzz. These counts move charge from anions to cations, so they compare only between sites with like neighbours, and to about 0.03 electron. A positive imbalance makes Vzz more positive, but uneven p orbitals, which aren't counted, often outweigh it.", "The remaining notes are on the crystal's structure and ground state.", "The magnetic order is undecided, since the lowest states are too close to rank with confidence.", "Without a U, the gap in r²SCAN of a compound with moments on an open d shell can be several times too narrow."]}, "run_times": {"this_property": ["r²SCAN single point with electric field gradients (20 atoms, 108 k-points, spin-polarised, 800 eV cutoff): 80 s on 16 vCPUs (AMD EPYC).", "r²SCAN single point (20 atoms, 108 k-points, spin-polarised): 37 s on 16 vCPUs (AMD EPYC).", "Together these used 31 vCPU-minutes."]}}